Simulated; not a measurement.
{"formula": "Bi2O2Se", "space_group": "I4/mmm", "property": "point defect", "of": {"defect": "Se vacancy"}, "method": {"name": "DD-RSH-CAM supercell at one k-point, with the atoms relaxed from where r²SCAN left them after a search in PBEsol, and corrected for its size, with r²SCAN's changes of energy in a larger supercell of 120 atoms", "program": "VASP 6.6.1, with our DFT code for the band gap and the permittivities, and pydefect 0.10.1 for the correction", "known_error": "Seven anion vacancies' levels were 0.2 eV from measured ones on average; those tests had no larger supercell and no relaxation in the hybrid."}, "notes": ["The remaining notes are on the crystal's structure and ground state.", "Without spin–orbit coupling, the gap in r²SCAN of a compound of Pb, Bi or Po can be far wider than the real one, as it is in PbTe and Bi₂Te₃.", "With spin–orbit coupling a gap in r²SCAN is usually too narrow, so it needn't be nearer the real one than the gap without."], "caution": "Some of these results are doubtful; see the notes after them.", "structure": {"cell": {"a": 3.893, "c": 12.287}, "sites": [["Bi", "4e", 0, 0, 0.3524], ["O", "4d", 0, 0.5, 0.25], ["Se", "2a", 0, 0, 0]], "relaxed_in": "r²SCAN", "starting_structure": "a calculated one from the Materials Project"}, "values": {"host_band_gap_eV": 1.03, "stable_charges": [2, 1, 0], "further_charges_may_be_stable": true, "transition_levels": [{"charges": "+2/+1", "above_valence_band_eV": 1.03, "below_conduction_band_eV": 0.0, "kind": "shallow donor"}, {"charges": "+1/0", "above_valence_band_eV": 1.03, "below_conduction_band_eV": 0.0, "kind": "shallow donor"}]}, "ground_state": {"method": "r²SCAN", "program": "our DFT code", "energy_above_hull_meV_per_atom": 0, "magnetic_order": "none"}, "notes_on_the_results": {"notes": ["Charges from +2 to 0 were calculated, in a supercell of 60 atoms whose images lie 11.0 Å apart. There, at one mean-value k-point, away from Γ, VASP relaxed five defect structures with PBEsol, and then, with r²SCAN, the best at each charge that the defect held. A relaxation stops, often at its first step in the second functional, once it is predicted to gain under 4 meV more in the first or 8 meV in the second, and that gain is counted. One that runs out of steps may have up to 50 meV left. The size correction (after Kumagai and Oba) uses a static permittivity taken as 165 to over 200 by axis. In our DFT code's perturbation theory with r²SCAN a polar vibration is too near zero in frequency to fix the permittivity, and that vibration is taken as real and very soft.", "VASP then relaxed the perfect cell and three of the defect's structures in DD-RSH-CAM, on the same lattice. The perfect cell's atoms moved by up to 0.02 Å, which gained 0.07 eV, and the defect's structures were given the same moves beforehand. The valence-band top is the perfect cell's highest level, moved by r²SCAN's step from its k-point to the true top. The gap of 1.03 eV is DD-RSH-CAM's by our DFT code on r²SCAN's structure, less the 0.03 eV by which relaxing narrowed it at the cell's k-point. These values leave out spin–orbit coupling, which narrows the ground state's gap by 0.26 eV. DD-RSH-CAM's share of exact exchange falls from 100% at short range to 9% at long range, which is the inverse of the crystal's electronic permittivity, and is half way between at 0.4 Å.", "With r²SCAN, VASP also relaxed the states that are stable or nearly so in a larger supercell, of 120 atoms whose images lie 14.0 Å apart, and corrected them likewise. That changed their energies by 0.00 eV at +2. DD-RSH-CAM wasn't run in that cell, and its energies at those charges are given the same changes.", "As the Fermi level rises through the gap, the defect's charge goes from +2 to +1, then 0. (+2/+1) is shallow: no deeper state of its electron was found, and a hydrogen-like model with a calculated band mass of 0.19 free-electron masses binds it by under 0.01 eV. (+1/0) is shallow: no deeper state of its electron was found, and a hydrogen-like model with a calculated band mass of 0.19 free-electron masses binds it by under 0.01 eV. No negative state was found to be stable in the gap.", "Counting from the valence-band top, the study from r²SCAN's energies, in HSE06's gap of 1.1 eV, has (+2/+1) shallow, under 0.01 eV from the conduction-band bottom by a hydrogen-like model; (+1/0) shallow, under 0.01 eV from the conduction-band bottom by a hydrogen-like model.", "At a charge of +2, its 8 nearest Bi (at first 3.30 Å away) move about 0.1 Å outwards, its 8 nearest O (at first 3.64 Å away) move by under 0.05 Å on average, and its 4 nearest Se (at first 3.89 Å away) move about 0.1 Å inwards.", "The defect's own relaxation in DD-RSH-CAM gained 0.04 eV at +2, 0.04 eV at +1 and 0.04 eV at 0.", "No run was made at a negative charge, since the search stops where PBEsol shows no level of the defect's own for more electrons, so such a state isn't ruled out.", "A shallow level's depth isn't the hybrid's own, since the model takes its mass and permittivity from the study in r²SCAN. In our tests on nine oxides of Zn, Cd or main-group metals, DD-RSH-CAM's gap was always wider than the measured one, by 0.7 eV on average. So this gap may be too wide, and levels may lie nearer one edge or both than is given."]}, "run_times": {"this_property": ["Our DFT code, r²SCAN DFPT permittivity and Born charges with their ground state (5 atoms, 147 k-points, 1,176-point k-mesh for the density and further k-points of its own for the field's response): 68 s on 4 vCPUs (AMD EPYC).", "Our DFT code, RPA@r²SCAN dielectric matrix at one q-point with its ground state (5 atoms, 9 k-points, 836 empty bands, 150 eV screening cutoff): 9 s on 4 vCPUs (AMD EPYC).", "Our DFT code, DD-RSH-CAM single point (5 atoms, 147 k-points): 19 s on 16 vCPUs (AMD EPYC).", "Our DFT code, DD-RSH-CAM's screened stand-in single point with band energies (5 atoms, 147 k-points, bands at 4 k-points): 35 s on 16 vCPUs (AMD EPYC).", "Our DFT code, r²SCAN single point, 2 runs (5 atoms): 5 s (100 k-points) and 5 s (400 k-points) on 4 vCPUs (AMD EPYC).", "Our DFT code, HSE06 single point with band energies (5 atoms, 147 k-points, bands at 4 k-points): 31 s on 16 vCPUs (AMD EPYC).", "Our DFT code, r²SCAN single point with band energies (5 atoms, 243 k-points, bands at 4 k-points): 6 s on 4 vCPUs (AMD EPYC).", "Our DFT code, r²SCAN DFPT Γ-point phonons, permittivity and Born charges with their ground state (5 atoms, 147 k-points, 1,176-point k-mesh for the density and further k-points of its own for the field's response): 49 s on 4 vCPUs (AMD EPYC).", "Our DFT code, r²SCAN DFPT Γ-point phonons with their ground state (5 atoms, 800 k-points): 22 s on 16 vCPUs (AMD EPYC).", "pydefect, finite-size charge corrections, 8 runs: 2 to 3 s each on 4 vCPUs, summing to 22 s.", "Its runs, timed or not, include those on the perfect crystal, and the semilocal search for the defect's structures."]}}